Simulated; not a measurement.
{"formula": "Rb2PoBr6", "space_group": "I4/m", "property": "electric field gradients and quadrupole couplings", "method": {"name": "r²SCAN+rVV10", "program": "dft", "known_error": "In our tests on 74 crystals, 83 quadrupole couplings of various elements lay typically 10% from the measured ones, and within 25% four times in five, though small ones can be far off."}, "notes": ["The gradients are for atoms at rest. Vzz is the tensor's principal value of largest size. A coupling is the size of eQVzz/h, for the isotope's tabulated quadrupole moment Q (Stone, IAEA, INDC(NDS)-0833, 2021). A site's number counts its element's sites in the structure's order.", "Spin–orbit coupling is left out, which can move the gradients at and beside Po. In our tests it moved some heavy elements' by next to nothing, and Bi's in Bi₂Se₃ by over half.", "We haven't compared a gradient at Po with measurement, so the known error doesn't cover it.", "The remaining notes are on the crystal's structure and ground state.", "Nearly all the compounds of Po from which the hull is built are copies of like elements' compounds, so a missing competing phase is likelier than usual.", "Without spin–orbit coupling, the gap in r²SCAN+rVV10 of a compound of Pb, Bi or Po can be far wider than the real one, as it is in PbTe and Bi₂Te₃.", "With spin–orbit coupling a gap in r²SCAN+rVV10 is usually too narrow, so it needn't be nearer the real one than the gap without."], "structure": {"cell": {"a": 7.51, "c": 11.175}, "sites": [["Rb", "4d", 0, 0.5, 0.25], ["Po", "2a", 0, 0, 0], ["Br", "4e", 0, 0, 0.2481], ["Br", "8h", 0.2118, 0.3008, 0]], "relaxed_in": "r²SCAN+rVV10", "starting_structure": "a calculated one, made by putting other elements into a structure from the Materials Project or the Crystallography Open Database, with its cell estimated from like compounds, by learned potentials and a fit to DFT's volumes"}, "values": {"sites": {"Rb": {"Vzz_1e21_V_per_m2": -1.47, "asymmetry": 0.0, "isotope": "87Rb", "quadrupole_coupling_size_MHz": 4.75, "highest_NQR_line_MHz": 2.37}, "Po": {"Vzz_1e21_V_per_m2": 3.98, "asymmetry": 0.0}, "Br1": {"Vzz_1e21_V_per_m2": 31.4, "asymmetry": 0.0, "Vzz_axis": "along c (towards a neighbouring Po)", "isotope": "79Br", "quadrupole_coupling_size_MHz": 235, "highest_NQR_line_MHz": 117}, "Br2": {"Vzz_1e21_V_per_m2": 32.6, "asymmetry": 0.07, "Vzz_axis": "at right angles to c (towards a neighbouring Po)", "isotope": "79Br", "quadrupole_coupling_size_MHz": 243, "highest_NQR_line_MHz": 122}}}, "ground_state": {"method": "r²SCAN+rVV10", "program": "dft", "energy_above_hull_meV_per_atom": 0, "magnetic_order": "none"}, "notes_on_the_results": {"notes": ["By Löwdin's projections, Br1's p orbital along the axis of Vzz holds 1.60 electrons, and the two across it 1.94 each on average; Br2's p orbital along the axis of Vzz holds 1.60 electrons, and the two across it 1.94 each on average. These counts move charge from anions to cations, so they compare only between sites with like neighbours, and to about 0.03 electron. In our tests such counts followed large changes of a gradient, but not always those of about 10%."]}, "run_times": {"this_property": ["r²SCAN+rVV10 single point with electric field gradients (9 atoms, 5×5×5 k-mesh): 20 s on 4 vCPUs (Intel Xeon).", "r²SCAN+rVV10 single point (9 atoms, 5×5×5 k-mesh): 38 s on 4 vCPUs (Intel Xeon).", "Together these used 3.9 vCPU-minutes."]}}